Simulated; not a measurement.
{"formula": "La2CrB10", "space_group": "Pbam", "property": "magnetic moments under pressure", "method": {"name": "r²SCAN, from cells of slightly less and more volume with the shape and atoms relaxed, at 0 K", "program": "dft", "known_error": "In our tests of r²SCAN on three strongly magnetic metals, the net moment's fall with pressure was within 12% of the measured one in two of them, but three times too small in YFe₂, and in 29 crystals whose d ln m/d ln V was 1 or more, another meta-GGA found no magnetic order in half, and typically differed by a factor of two in the rest."}, "notes": ["The remaining notes are on the crystal's structure and ground state.", "r²SCAN puts the magnetic metals Cr, Fe and Co too low in energy beside many of their compounds, so one that has been made can seem unstable, most of all where that element is among its competing phases.", "r²SCAN can give a metal moments that are too large, or that the real one lacks, and can choose the wrong order."], "values": {"log_moment_slope_with_log_volume": 0.76, "hydrostatic_bulk_modulus_GPa": 175}, "structure": {"cell": {"a": 5.784, "b": 11.512, "c": 4.234}, "sites": [["La", "4g", 0.2033, 0.3633, 0], ["Cr", "2b", 0, 0, 0.5], ["B", "4h", 0.0532, 0.191, 0.5], ["B", "4h", 0.1223, 0.5424, 0.5], ["B", "4h", 0.1415, 0.6969, 0.5], ["B", "8i", 0.2169, 0.1171, 0.2016]], "relaxed_in": "r²SCAN", "starting_structure": "a calculated one from the Alexandria database"}, "ground_state": {"method": "r²SCAN", "program": "dft", "energy_above_hull_meV_per_atom": 35, "magnetic_order": "antiferromagnetic"}, "notes_on_the_results": {"notes": ["With 2% less and more volume (steps of 0.02 in ln V), and the shape and atoms relaxed, in the same magnetic order, the pressure changes by +3.64 and −3.37 GPa, which is a bulk modulus of 175 GPa. Each 1% of volume changes a by 0.34%, b by 0.34% and c by 0.32%.", "The integral of the spin density's size, which is 0.27 μB per atom, changes by −1.50% when squeezed and by +1.55% when stretched, so d ln m/d ln V is 0.76."]}, "run_times": {"this_property": ["r²SCAN relaxation in a fixed cell, 6 runs (52 atoms, 144 k-points, spin-polarised): from 91 s (2 steps) to 3.1 min (5 steps) on 16 vCPUs (Intel Xeon), summing to 13 min."]}}